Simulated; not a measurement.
{"formula": "Sr4LaMn5O13", "space_group": "Pm", "property": "band gap", "method": {"name": "HSE06, without phonons or spin–orbit coupling", "program": "dft", "known_error": "In our tests on 44 magnetic insulators of 3d metals, HSE06 missed the measured gap, mostly an edge of absorption, by 0.7 eV on average, and was usually too wide."}, "notes": ["Whether the gap is direct is judged in the zone of the magnetic cell, which is twice as large as the crystal's primitive cell and folds its bands.", "Excitations within a partly filled d shell can absorb light far below this gap.", "The remaining notes are on the crystal's structure and ground state.", "r²SCAN+U can choose the wrong magnetic order, or give one to a crystal that really has none."], "structure": {"cell": {"a": 8.758, "b": 3.819, "c": 8.625, "beta": 88.79}, "sites": [["Sr", "1a", 0, 0, 0], ["Sr", "1a", 0.1576, 0, 0.6026], ["Sr", "1a", 0.3724, 0, 0.2242], ["Sr", "1a", 0.7592, 0, 0.4372], ["La", "1a", 0.5974, 0, 0.8372], ["Mn", "1b", 0.0682, 0.5, 0.3152], ["Mn", "1b", 0.2863, 0.5, 0.9112], ["Mn", "1b", 0.4648, 0.5, 0.5287], ["Mn", "1b", 0.6865, 0.5, 0.127], ["Mn", "1b", 0.881, 0.5, 0.7186], ["O", "1a", 0.0406, 0, 0.3022], ["O", "1a", 0.3072, 0, 0.8876], ["O", "1a", 0.4556, 0, 0.5564], ["O", "1a", 0.7086, 0, 0.1301], ["O", "1a", 0.8713, 0, 0.72], ["O", "1b", 0.1065, 0.5, 0.7978], ["O", "1b", 0.1674, 0.5, 0.1197], ["O", "1b", 0.275, 0.5, 0.4268], ["O", "1b", 0.4855, 0.5, 1.0034], ["O", "1b", 0.5919, 0.5, 0.3225], ["O", "1b", 0.6395, 0.5, 0.6559], ["O", "1b", 0.8004, 0.5, 0.9311], ["O", "1b", 0.9469, 0.5, 0.5057]], "relaxed_in": "r²SCAN+U (U = 1.7 eV on Mn)", "starting_structure": "a calculated one from the Materials Project"}, "values": {"band_gap_eV": 2.63, "gap_type": "indirect", "least_direct_gap_eV": 2.71, "sizes_of_the_largest_moments_within_atomic_spheres_μB": {"Mn": 3.23}}, "ground_state": {"method": "r²SCAN+U", "program": "dft", "energy_above_hull_meV_per_atom": 2, "band_gap_eV": 1.28, "magnetic_order": "antiferromagnetic"}, "run_times": {"this_property": ["HSE06 single point with band energies (46 atoms, 18 k-points, bands at 6 k-points, spin-polarised): 2.0 min on 32 vCPUs (AMD EPYC)."]}}